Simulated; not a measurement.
{"formula": "HfNbZn2", "space_group": "P4/mmm", "property": "relaxed structure and formation energy", "method": {"name": "r²SCAN", "program": "dft", "known_error": "On alloys and other crystals with few anions or none in our tests, it missed measured formation enthalpies by 0.05 eV per atom and volumes by 1.5% on average. Its competing phases and elements may have used any of our builds. Put on one zero, their energies agreed within 0.13 meV per atom in nine of ten, but about one magnetic run in fifty ended in another state."}, "notes": ["A learned potential took the relaxation's first steps, and DFT finished it. No distortion of lower symmetry was looked for, except any that an order of spins or orbitals brings, so the crystal may be unstable against one.", "The values with spin–orbit coupling rest on a further run, with no atom moved. All the others leave it out.", "The hull is built from a list of measured and predicted phases of these elements, in the same method. Most of those were relaxed by a learned potential and then loosely by DFT, which in a few left the potential's cell as it was.", "In our tests the cohesive energies of 22 transition metals missed by 0.4 eV per atom on average, and a compound carries its elements' errors in proportion.", "The states at the Fermi level are averaged over about 0.1 eV.", "The formation energy is relative to hcp Hf, bcc Nb and hcp Zn.", "Our list of phases has no other structure of this formula, so none was compared."], "structure": {"cell": {"a": 4.138, "c": 3.911}, "sites": [["Hf", "1a", 0, 0, 0], ["Nb", "1c", 0.5, 0.5, 0], ["Zn", "2e", 0, 0.5, 0.5]], "relaxed_in": "r²SCAN", "before_relaxation": {"source": "a calculated one from the Alexandria database", "space_group": "P4/mmm", "cell": {"a": 4.166, "c": 3.944}, "sites": [["Hf", "1a", 0, 0, 0], ["Nb", "1c", 0.5, 0.5, 0], ["Zn", "2e", 0, 0.5, 0.5]]}}, "values": {"formation_energy_eV_per_atom": -0.166, "energy_above_hull_meV_per_atom": 52, "cohesive_energy_eV_per_atom": 4.1, "band_gap_eV": 0.0, "states_at_fermi_level_per_eV_per_atom": 0.51, "unenhanced_sommerfeld_coefficient_mJ_per_K2_per_mol_of_atoms": 1.21, "density_g_per_cm3": 9.97, "volume_Å3_per_atom": 16.75, "magnetic_order": "none", "formation_energy_with_spin_orbit_eV_per_atom": -0.166, "band_gap_with_spin_orbit_eV": 0.0, "states_at_fermi_level_with_spin_orbit_per_eV_per_atom": 0.51, "dimensions_of_bonding": 3, "is_polar": false, "nearest_neighbours_Å": {"Hf–Zn": 2.85, "Nb–Zn": 2.85}, "neighbours": {"Hf": "8 Zn at 2.85 Å and 4 Nb at 2.93 Å [cuboctahedron]", "Nb": "8 Zn at 2.85 Å and 4 Hf at 2.93 Å [cuboctahedron]", "Zn": "4 Hf at 2.85 Å, 4 Nb at 2.85 Å and 4 Zn at 2.93 Å [cuboctahedron]"}, "shortest_distances_of_other_pairs_Å": {"Hf–Hf": 3.91, "Nb–Nb": 3.91}, "lowest_mixture_of_other_formulas": [{"formula": "Nb6Zn7", "space_group": "R-3m", "share_of_atoms": 0.542, "formation_energy_eV_per_atom": -0.204, "structure_is_from": "the Materials Project"}, {"formula": "Hf6Zn7", "space_group": "R-3m", "share_of_atoms": 0.271, "formation_energy_eV_per_atom": -0.256, "structure_is_from": "OQMD"}, {"formula": "Hf2Zn", "space_group": "I4/mmm", "share_of_atoms": 0.188, "formation_energy_eV_per_atom": -0.202, "structure_is_from": "the Materials Project"}], "energy_above_that_mixture_meV_per_atom": 52}, "notes_on_the_results": {"notes": ["No lower state came from starting with parallel or opposed spins."]}, "run_times": {"relaxation_and_ground_state": ["The learned potential PET-MAD, first guess at the structure, which DFT may not use (4 atoms): 10 s on 4 vCPUs (AMD EPYC).", "r²SCAN single point, 9 runs: from 5 s (4 atoms, 432 k-points, light settings) to 15 s (8 atoms, 216 k-points, spin-polarised, light settings) on 4 vCPUs, summing to 83 s.", "r²SCAN relaxation (4 atoms, 588 k-points, 4 steps): 10 s on 4 vCPUs (Intel Xeon).", "r²SCAN relaxation (4 atoms, 3,168 k-points, 4 steps): 10 s on 16 vCPUs (AMD EPYC).", "r²SCAN single point with band energies (4 atoms, 640 k-points, bands at 291 k-points): 9 s on 4 vCPUs (Intel Xeon).", "r²SCAN single point with density of states (4 atoms, 2,000 k-points): 14 s on 4 vCPUs (Intel Xeon).", "r²SCAN+SOC single point with density of states (4 atoms, 2,000 k-points): 13 s on 16 vCPUs (AMD EPYC).", "Together these used 15 vCPU-minutes."]}}